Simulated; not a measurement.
{"formula": "La13Al2", "space_group": "P-1", "property": "orbital make-up of the electronic states", "method": {"name": "r²SCAN, with Löwdin's projections of the states", "program": "our DFT code", "known_error": "In our tests on 61 crystals, our DFT code and VASP agreed within 0.05 eV on a centre and 1 point on a share nine times in ten, but another choice of orbitals often changes a share by 10 to 60% of itself, and typically moves a centre by 0.1 eV, or by 0.3 for an early metal's d and 0.7 for a metal's p."}, "notes": ["Our DFT code projects the states on free atoms' orbitals, made orthogonal by Löwdin's method, and our own script averages over energy, so counts and shares are approximate.", "A shell's centre is the mean energy of the middle 80% of its filled states, over all its element's atoms, and its marks are the means around their 10% and 90% points. Its count includes its share of the bonds, so a formally empty shell has one too.", "Energies are from the Fermi level, and states are counted down to −12 eV, or −17 for La 5d and Al 3p. A shell may have gaps between its marks, so its centre is a mean and needn't be a level. Weight in a distant band can pull a mark far out, and the centre too.", "Densities of states are of both spins, and are converged to about 5%, except beside narrow peaks and in dips. Those at the Fermi level are averaged over about 0.1 eV, so beside a steep edge they take in its tail.", "The rest of the states lies in shells that aren't named, such as most elements' outer s, or in no orbital, as between the atoms. Most metals' empty p shells aren't projected on, so their neighbours' counts and shares take in part of that weight.", "The d shell of La is wide enough to take in part of the neighbours' states, so its weight in the filled states and at the Fermi level can be too high.", "The f shell of La is empty in the free atom, so its count is mixed in from other states, and its weight in the filled states and at the Fermi level depends much on the projection."], "caution": "The crystal's structure or ground state is in some doubt; see the notes after the results.", "structure": {"cell": {"a": 6.632, "b": 8.937, "c": 9.793, "alpha": 63.37, "beta": 88.27, "gamma": 85.91}, "sites": [["La", "1a", 0, 0, 0], ["La", "2i", 0.1525, 0.2088, 0.2623], ["La", "2i", 0.1936, 0.4071, 0.8226], ["La", "2i", 0.2684, 0.5045, 0.4106], ["La", "2i", 0.2956, 0.6415, 1.0021], ["La", "2i", 0.3149, 0.8438, 0.5884], ["La", "2i", 0.4912, 0.0895, 0.787], ["Al", "2i", 0.0384, 0.1644, 0.6269]], "relaxed_in": "r²SCAN", "starting_structure": "a calculated one from the Alexandria database"}, "values": {"filled_shells": {"La 5d": {"electrons_per_atom": 2.3, "centre_eV": -1.01, "lower_mark_eV": -2.3, "upper_mark_eV": -0.2}, "La 4f": {"electrons_per_atom": 0.1, "centre_eV": -0.67, "lower_mark_eV": -1.6, "upper_mark_eV": -0.1}, "Al 3p": {"electrons_per_atom": 2.0, "centre_eV": -1.4, "lower_mark_eV": -2.1, "upper_mark_eV": -0.4}}, "states_at_the_fermi_level_per_eV_per_atom": 1.11, "mean_states_per_eV_per_atom_in_ranges_from_the_fermi_level": {"−1.5 to 0 eV": 1.32, "−0.3 to 0 eV": 1.18, "0 to 0.3 eV": 1.23, "0 to 1.5 eV": 1.61}, "shares_at_the_fermi_level_percent": {"La 5d": 76, "La 4f": 9, "Al 3p": 5, "the rest": 10}, "states_at_the_fermi_level_per_eV_per_atom_of_its_element": {"La 5d": 0.97, "La 4f": 0.11, "Al 3p": 0.41}}, "ground_state": {"method": "r²SCAN", "program": "our DFT code", "energy_above_hull_meV_per_atom": 39, "magnetic_order": "ferromagnetic", "kind_of_order_is_decided_in_this_method": false}, "notes_on_the_results": {"notes": ["Within 1.5 eV of the Fermi level the density of states, per eV and atom and averaged over about 0.1 eV, is highest (2.36) at the upper end of that range. Within 1.5 eV of the Fermi level it is lowest (1.10) at −0.05 eV.", "The remaining notes are on the crystal's structure and ground state.", "The magnetic order is undecided, since the lowest states are too close to rank with confidence. DFT often gives a metal weak moments that the real one lacks, so this one's may not be real."]}, "run_times": {"this_property": ["Our DFT code, r²SCAN single point with density of states, 2 runs (15 atoms, 720-point k-mesh for the density of states, spin-polarised): 27 min (120 k-points) and 46 min (336 k-points) on 32 vCPUs.", "Our DFT code, r²SCAN single point with density of states (15 atoms, 336 k-points, 720-point k-mesh for the density of states, spin-polarised): 78 min on 16 vCPUs (AMD EPYC).", "Our DFT code, r²SCAN single point with density of states, with its SCF unconverged (15 atoms, 336 k-points, 720-point k-mesh for the density of states, spin-polarised): 49 min on 16 vCPUs (AMD EPYC).", "Together these used 73 vCPU-hours."]}}